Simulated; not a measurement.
{"material": "amorphous SiO₂/largely crystalline HfO₂ with an oxide layer of 75% Sn and 25% Y", "family": "dipole layers between amorphous silica and largely crystalline hafnia", "design": {"dopant": "Sn", "codopant": "Y", "share": 25}, "added_cations_1e14_per_cm2": {"Sn": 5.44, "Y": 1.81}, "method": "Learned potentials made this structure. NEP89 quenched the two films, and PET-MAD relaxed them, and then, with every mass set to 25 u, melted the middle of the stack at 5000 K, held it at 3200 K for 4.5 ps, cooled it to 1400 K in 9 ps and then to 100 K, and relaxed it. r²SCAN at 500 eV (PAW, Γ point, dipole correction) then relaxed it for up to 12 steps, towards 0.12 eV/Å. Atoms tagged 0 stayed where the potentials put them, and those tagged 2 moved as one body. The undoped stacks' and crystalline oxides' values were calculated beforehand in the DFT code, with the same PAW files. A threshold shift is the vacuum step of a blank, which is the same stack with a layer of HfO₂, less this stack's.", "check_against_measurements": "This method missed its check: for six elements, differences between mean shifts were 0.32 V off, where 0.25 was allowed and predicting no change gives 0.44. That supports a large change's direction, and not its size. The other quantities are unchecked. No measured shift was compared for Sn. Measured with Y alone, in other stacks: −0.14 V for 0.1 nm of its oxide, and −0.22 V for 0.7 nm (Zheng et al., IEEE Transactions on Electron Devices, 2022).", "limits": "There is no silicon channel, gate metal or fixed charge, and the layer was put at the interface by hand. The potentials have no explicit long-range electrostatics. PET-MAD's energies favour large dipoles more than r²SCAN's do, so it probably exaggerates differences between layers. The slab's free faces can set its gap. The melt's height is fixed by an assumed volume for each oxide, which the added thickness mostly repeats.", "note": "This is one small glass. Its step scatters from glass to glass by 0.6 to 1.2 V, depending on the layer, so only the mean of many is a prediction. A state's shares are as the DFT code divides it among the atoms, and another division would give other shares.", "zero_of_the_shifts": "The blank only adds HfO₂ to HfO₂, which should shift nothing, yet its vacuum step lies 0.26 ± 0.05 V from that of the stack with no layer, for an unknown cause. So the zero of these shifts is unsure by about that much, and those from the blank were mostly more negative than the measured ones. This layer's mean shift is negative from the blank and positive from the stack with no layer, so the calculation doesn't show which way it moves a threshold.", "threshold_shift_of_all_cells_V": {"mean": -0.056, "standard_error": 0.067, "cells": 123, "mean_from_the_stack_with_no_layer": 0.187}, "r2SCAN": {"vacuum_step_hafnia_less_silica_eV": -1.321, "slab_gap_eV": 2.892, "highest_filled_state_shares": {"Si": 0.0, "O": 0.94, "Hf": 0.05, "Sn": 0.0, "Y": 0.0}, "lowest_empty_state_shares": {"Si": 0.01, "O": 0.59, "Hf": 0.07, "Sn": 0.32, "Y": 0.0}, "threshold_shift_V": -0.187, "largest_force_left_eV_per_angstrom": 0.117, "dopants": {"Sn": {"effective_coordination_number": 5.23, "oxygen_bond_angstrom": 2.053, "share_of_its_oxygens_on_Si": 0.17, "share_of_its_oxygens_on_Hf": 0.88}, "Y": {"effective_coordination_number": 5.41, "oxygen_bond_angstrom": 2.27, "share_of_its_oxygens_on_Si": 0.27, "share_of_its_oxygens_on_Hf": 0.82}}, "Si_O_Si_bridges": 44, "oxygens_on_one_Si": 8, "O_O_bonds": 0}, "structure_from_the_learned_potentials": {"cell_angstrom": [10.5, 10.5, 30.0], "elements": "Si O O O O O O Si O Si O O Si O Si Si O O O O O O O Si O Si Si Si O Si O O Si O Si O O O Si Si O O O O O O Si Si O O O O O O Si Si O O O O O Si Si O O O O Si O Si O Si O Hf Hf O Hf Hf Hf O O Hf Hf O O Hf Hf O Hf O O O O O O O Hf O Hf Hf O O O Hf O O O O O O Hf O O Hf O O O Hf O O O Hf O O O Hf O Hf O O O O O O O Hf Hf O Hf Hf O O O O Sn O O O Y O O Sn Sn Sn O O O Sn O O O Y O O O Sn O", "tags": "00010101010100010110011010101001110000010110100111100011001011001011111012222121222122121121212221111221221122111111122222211221112121211221211111111111111111111111111", "positions_angstrom": [[4.192, 7.309, 6.619], [10.113, 2.678, 7.295], [5.676, 0.878, 5.497], [5.592, 3.98, 11.619], [7.445, 2.252, 7.003], [1.478, 7.424, 12.214], [2.158, 2.069, 6.774], [7.034, 0.056, 12.462], [2.629, 6.923, 6.392], [1.57, 1.981, 13.058], [1.363, 6.406, 8.72], [3.725, 5.417, 12.794], [7.486, 5.762, 8.954], [6.693, 7.176, 8.841], [5.198, 10.013, 6.316], [9.068, 0.221, 10.003], [8.448, 8.192, 6.753], [7.675, 5.08, 10.407], [9.54, 6.535, 12.625], [10.499, 6.681, 6.352], [5.989, 3.708, 5.63], [4.207, 8.707, 12.898], [3.051, 4.699, 10.423], [3.377, 1.341, 7.57], [0.271, 0.17, 10.061], [1.363, 6.176, 7.092], [1.89, 0.612, 10.358], [5.959, 2.256, 6.38], [5.583, 0.088, 11.725], [1.162, 3.162, 7.456], [6.44, 9.789, 7.338], [7.304, 7.756, 17.484], [1.624, 4.933, 9.674], [1.752, 1.815, 11.466], [8.837, 1.728, 7.6], [5.156, 6.067, 6.26], [8.263, 9.516, 9.156], [6.666, 4.734, 8.0], [5.213, 7.354, 9.457], [2.584, 4.672, 13.727], [4.788, 8.552, 5.713], [8.264, 3.466, 12.454], [5.035, 6.165, 10.498], [4.737, 2.256, 7.48], [8.643, 2.267, 15.109], [1.644, 3.34, 9.011], [6.424, 5.077, 6.406], [9.15, 3.117, 13.797], [7.254, 9.345, 13.551], [2.212, 4.753, 19.018], [2.654, 3.075, 13.659], [8.926, 6.031, 8.27], [8.643, 1.626, 9.208], [3.774, 10.405, 6.986], [7.143, 4.49, 11.822], [0.542, 6.15, 12.138], [4.245, 7.67, 8.217], [7.83, 5.786, 5.905], [5.033, 8.666, 10.327], [1.404, 4.589, 6.769], [1.108, 5.072, 13.228], [8.504, 6.015, 13.731], [8.938, 6.659, 6.76], [8.978, 0.225, 6.988], [9.392, 9.388, 15.828], [2.813, 1.052, 9.067], [0.481, 5.251, 10.772], [4.375, 9.511, 11.525], [2.876, 10.03, 11.074], [4.341, 5.002, 11.334], [7.661, 4.596, 16.993], [8.029, 9.513, 7.546], [2.251, 8.899, 15.662], [9.471, 1.55, 24.076], [4.223, 9.383, 22.975], [0.724, 7.944, 24.499], [5.972, 1.548, 24.076], [9.709, 6.017, 20.425], [9.471, 6.799, 24.075], [4.089, 9.48, 20.777], [2.473, 8.266, 22.682], [7.72, 9.386, 22.978], [2.472, 6.796, 24.072], [4.365, 4.454, 20.884], [0.718, 5.503, 24.442], [0.722, 4.132, 22.973], [8.175, 8.612, 19.141], [7.717, 5.506, 24.448], [3.784, 3.455, 19.284], [0.258, 4.186, 20.761], [7.723, 2.698, 24.502], [7.241, 1.727, 19.792], [5.972, 3.018, 22.687], [0.722, 4.138, 16.949], [7.723, 7.947, 24.503], [4.221, 7.944, 24.501], [7.72, 4.136, 22.976], [7.72, 6.87, 20.294], [6.117, 0.351, 20.462], [9.358, 0.795, 16.728], [7.608, 9.535, 20.863], [2.472, 3.016, 22.681], [4.22, 2.695, 24.501], [2.58, 0.294, 15.725], [7.717, 0.256, 24.451], [9.46, 0.296, 22.491], [2.03, 2.138, 19.447], [9.437, 4.887, 18.718], [0.724, 2.694, 24.5], [2.467, 0.292, 22.49], [2.613, 7.653, 20.169], [2.778, 5.518, 15.083], [7.26, 0.299, 16.141], [2.334, 5.538, 17.1], [5.807, 4.378, 18.814], [6.031, 9.706, 18.734], [0.472, 6.629, 16.514], [0.722, 9.382, 22.974], [9.47, 8.27, 22.687], [5.967, 0.295, 22.491], [0.718, 0.253, 24.444], [4.222, 4.133, 22.974], [2.468, 5.542, 22.489], [0.856, 0.601, 16.7], [4.799, 7.074, 19.616], [5.972, 6.796, 24.075], [5.966, 5.545, 22.489], [6.079, 5.658, 20.46], [8.271, 6.876, 15.063], [1.595, 9.366, 19.7], [4.222, 0.253, 24.446], [5.356, 8.975, 16.209], [5.973, 8.269, 22.687], [9.829, 7.561, 18.956], [9.459, 5.546, 22.49], [0.549, 3.447, 18.941], [7.738, 3.371, 18.855], [9.471, 3.02, 22.687], [2.472, 1.546, 24.074], [7.558, 8.789, 15.426], [4.221, 5.502, 24.445], [3.715, 3.787, 17.254], [3.468, 0.173, 17.776], [0.966, 6.914, 20.791], [5.415, 0.365, 17.179], [4.596, 1.049, 15.45], [9.214, 4.667, 14.487], [9.244, 10.08, 18.298], [0.608, 8.665, 17.454], [6.26, 2.342, 17.226], [9.418, 2.353, 18.156], [5.294, 7.76, 17.78], [6.468, 1.971, 15.03], [5.589, 4.398, 16.689], [4.505, 1.596, 19.925], [1.887, 0.666, 13.913], [0.055, 2.501, 13.358], [2.893, 0.356, 19.791], [4.628, 6.174, 16.806], [5.827, 3.819, 14.83], [8.349, 0.148, 11.459], [2.767, 7.669, 13.889], [6.981, 1.445, 13.264], [7.133, 5.682, 12.949], [2.492, 7.334, 18.182], [9.499, 5.304, 16.621], [7.672, 4.314, 20.716]]}, "structure_after_r2SCAN": {"cell_angstrom": [10.5, 10.5, 30.0], "elements": "Si O O O O O O Si O Si O O Si O Si Si O O O O O O O Si O Si Si Si O Si O O Si O Si O O O Si Si O O O O O O Si Si O O O O O O Si Si O O O O O Si Si O O O O Si O Si O Si O Hf Hf O Hf Hf Hf O O Hf Hf O O Hf Hf O Hf O O O O O O O Hf O Hf Hf O O O Hf O O O O O O Hf O O Hf O O O Hf O O O Hf O O O Hf O Hf O O O O O O O Hf Hf O Hf Hf O O O O Sn O O O Y O O Sn Sn Sn O O O Sn O O O Y O O O Sn O", "tags": "00010101010100010110011010101001110000010110100111100011001011001011111012222121222122121121212221111221221122111111122222211221112121211221211111111111111111111111111", "positions_angstrom": [[4.192, 7.309, 6.619], [10.113, 2.678, 7.295], [5.676, 0.878, 5.497], [5.528, 4.001, 11.632], [7.445, 2.252, 7.003], [1.364, 7.571, 12.038], [2.158, 2.069, 6.774], [6.976, 0.132, 12.401], [2.629, 6.923, 6.392], [1.507, 2.114, 12.982], [1.363, 6.406, 8.72], [3.674, 5.55, 12.738], [7.486, 5.762, 8.954], [6.693, 7.176, 8.841], [5.198, 10.013, 6.316], [9.058, 0.227, 9.999], [8.448, 8.192, 6.753], [7.648, 5.092, 10.402], [9.444, 6.651, 12.493], [10.499, 6.681, 6.352], [5.989, 3.708, 5.63], [4.155, 8.78, 12.906], [3.001, 4.724, 10.426], [3.377, 1.341, 7.57], [0.255, 0.173, 10.048], [1.363, 6.176, 7.092], [1.86, 0.639, 10.343], [5.959, 2.256, 6.38], [5.54, 0.138, 11.638], [1.162, 3.162, 7.456], [6.44, 9.789, 7.338], [7.114, 7.961, 17.363], [1.587, 4.935, 9.663], [1.696, 1.883, 11.402], [8.837, 1.728, 7.6], [5.156, 6.067, 6.26], [8.263, 9.516, 9.156], [6.666, 4.734, 8.0], [5.213, 7.354, 9.457], [2.517, 4.83, 13.661], [4.788, 8.552, 5.713], [8.185, 3.552, 12.437], [5.033, 6.132, 10.447], [4.737, 2.256, 7.48], [8.556, 2.435, 15.035], [1.644, 3.34, 9.011], [6.424, 5.077, 6.406], [9.107, 3.274, 13.749], [7.16, 9.426, 13.487], [2.079, 4.964, 18.886], [2.571, 3.238, 13.548], [8.926, 6.031, 8.27], [8.643, 1.626, 9.208], [3.774, 10.405, 6.986], [7.061, 4.554, 11.807], [0.456, 6.274, 12.021], [4.245, 7.67, 8.217], [7.83, 5.786, 5.905], [4.982, 8.639, 10.354], [1.404, 4.589, 6.769], [1.049, 5.303, 13.197], [8.425, 6.168, 13.631], [8.938, 6.659, 6.76], [8.978, 0.225, 6.988], [9.273, 9.561, 15.757], [2.813, 1.052, 9.067], [0.423, 5.258, 10.74], [4.339, 9.545, 11.511], [2.839, 10.072, 11.086], [4.294, 5.034, 11.319], [7.534, 4.798, 16.838], [8.029, 9.513, 7.546], [2.123, 9.052, 15.573], [9.332, 1.839, 23.934], [4.084, 9.673, 22.833], [0.585, 8.234, 24.357], [5.833, 1.838, 23.934], [9.54, 6.255, 20.279], [9.332, 7.089, 23.933], [3.975, 9.751, 20.654], [2.334, 8.556, 22.54], [7.582, 9.676, 22.836], [2.334, 7.086, 23.93], [4.232, 4.712, 20.744], [0.58, 5.793, 24.3], [0.583, 4.422, 22.831], [7.994, 8.848, 19.019], [7.578, 5.795, 24.306], [3.659, 3.691, 19.163], [0.115, 4.441, 20.618], [7.584, 2.988, 24.36], [7.107, 2.002, 19.712], [5.833, 3.308, 22.545], [0.592, 4.353, 16.825], [7.584, 8.237, 24.361], [4.082, 8.234, 24.359], [7.582, 4.425, 22.834], [7.565, 7.139, 20.184], [5.985, 0.603, 20.332], [9.25, 0.998, 16.644], [7.477, 9.808, 20.731], [2.333, 3.306, 22.539], [4.081, 2.985, 24.359], [2.48, 0.434, 15.66], [7.578, 0.546, 24.309], [9.321, 0.586, 22.349], [1.892, 2.366, 19.346], [9.297, 5.11, 18.572], [0.586, 2.984, 24.358], [2.329, 0.582, 22.348], [2.466, 7.892, 20.083], [2.71, 5.675, 15.012], [7.139, 0.48, 16.04], [2.204, 5.766, 16.996], [5.684, 4.616, 18.682], [5.925, 9.947, 18.616], [0.375, 6.839, 16.401], [0.584, 9.672, 22.832], [9.332, 8.56, 22.545], [5.828, 0.585, 22.349], [0.58, 0.543, 24.302], [4.083, 4.423, 22.832], [2.33, 5.831, 22.347], [0.745, 0.788, 16.6], [4.659, 7.322, 19.506], [5.833, 7.086, 23.933], [5.827, 5.834, 22.347], [5.944, 5.905, 20.324], [8.221, 7.038, 14.968], [1.454, 9.6, 19.621], [4.084, 0.543, 24.304], [5.176, 9.222, 16.11], [5.834, 8.559, 22.545], [9.645, 7.78, 18.805], [9.321, 5.835, 22.348], [0.422, 3.668, 18.822], [7.61, 3.599, 18.722], [9.333, 3.31, 22.545], [2.333, 1.836, 23.932], [7.452, 8.953, 15.374], [4.083, 5.792, 24.303], [3.597, 3.991, 17.135], [3.352, 0.368, 17.699], [0.807, 7.146, 20.626], [5.296, 0.596, 17.079], [4.47, 1.282, 15.359], [9.158, 4.835, 14.397], [9.106, 10.302, 18.207], [0.463, 8.875, 17.371], [6.157, 2.549, 17.13], [9.287, 2.566, 18.035], [5.088, 7.998, 17.655], [6.36, 2.143, 14.918], [5.461, 4.6, 16.56], [4.364, 1.843, 19.793], [1.813, 0.809, 13.845], [0.007, 2.665, 13.295], [2.748, 0.594, 19.698], [4.509, 6.38, 16.7], [5.712, 3.982, 14.713], [8.319, 0.194, 11.444], [2.588, 7.829, 13.779], [6.888, 1.527, 13.187], [7.047, 5.79, 12.887], [2.378, 7.573, 18.081], [9.379, 5.532, 16.493], [7.556, 4.594, 20.573]]}, "run_times": ["melt and quench of 2 cells with the learned potential PET-MAD, 64 runs (167 atoms): 2,192 to 5,399 s each on 4 vCPUs (AMD EPYC, Intel Xeon).", "r²SCAN relaxation, 127 runs (167 atoms): 117 to 1,279 s each on 16 vCPUs (AMD EPYC, Intel Xeon).", "HSE06 single point, 4 runs (167 atoms): 496 to 995 s each on 16 vCPUs (AMD EPYC, Intel Xeon)."]}